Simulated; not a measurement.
{"formula": "NiCoTe2", "space_group": "Ibam", "property": "magnetic ground state among collinear orders", "method": {"name": "r²SCAN+rVV10", "program": "dft", "known_error": "On metals of V to Ni other than oxides and halides in our tests, it told rightly whether a magnet has a net moment or is an antiferromagnet in 82 of 96, made strong magnets' net moments 14% too large on average, and gave moments to 13 of 22 that have no magnetic order. Its competing phases and elements may have used any of our builds. Put on one zero, their energies agreed within 0.13 meV per atom in nine of ten, but about one magnetic run in fifty ended in another state."}, "notes": ["The moments are spins alone, and a site's is that within a sphere whose radius is about 0.4 of its atom's shortest bond.", "The values with spin–orbit coupling rest on a further run, with no atom moved and the spins started along c. All the others leave it out.", "Plain r²SCAN's moments in the antiferromagnetic metals that we tested were about right where the measured ones are large, but 1 to 2 μB too high where those are about 2 μB or less. Plain r²SCAN also gives moments, small or large, to many metals that have no magnetic order.", "r²SCAN puts the magnetic metals Cr, Fe and Co too low in energy beside many of their compounds, so this crystal's energy above the hull may be too high."], "caution": "Some of these results are doubtful; see the notes after them.", "values": {"magnetic_order": "antiferromagnetic", "kind_of_order_is_decided_in_this_method": true, "net_moment_μB_per_formula_unit": 0.0, "site_moments_μB": {"Ni": [0.43, -0.43], "Co": [1.81, -1.81], "Te": [0.05, -0.05]}, "with_spin_orbit": {"sizes_of_spin_moments_μB": {"Ni": 0.42, "Co": 1.82}}, "without_it_on_the_same_k_points": {"sizes_of_spin_moments_μB": {"Ni": 0.43, "Co": 1.83}}, "list_of_orders": [{"order": "parallel spins (0.2 μB on Ni)", "energy_meV_per_magnetic_atom": 0}, {"order": "the ground state's order (spins opposed in none of the Co–Co pairs at 2.64 Å, none at 5.39 Å and all at 6.57 Å)", "energy_meV_per_magnetic_atom": 2.7}, {"order": "spins opposed in all of the Co–Co pairs at 2.64 Å, none at 5.39 Å and all at 6.57 Å (0.2 μB on Ni)", "energy_meV_per_magnetic_atom": 5.1}, {"order": "spins opposed in all of the Co–Co pairs at 2.64 Å, none at 5.39 Å and none at 6.57 Å (0.1 μB on Ni)", "energy_meV_per_magnetic_atom": 18.4}]}, "structure": {"cell": {"a": 5.351, "b": 12.343, "c": 5.203}, "sites": [["Ni", "4a", 0, 0, 0.25], ["Co", "4b", 0.5, 0, 0.25], ["Te", "8j", 0.2521, 0.3633, 0]], "relaxed_in": "r²SCAN+rVV10", "starting_structure": "a calculated one from the Alexandria database"}, "ground_state": {"method": "r²SCAN+rVV10", "program": "dft", "energy_above_hull_meV_per_atom": 113}, "notes_on_the_results": {"notes": ["By their coarse meshes of k-points, the list's energies can be several meV off.", "Another structure of this formula, one from the Materials Project in space group P-3m1, lies 10 meV per atom below the crystal.", "Spins are parallel out to 5.95 Å, and opposed in all of the Co–Co pairs at 6.73 Å and in all at 7.21 Å. The spins form alternating (010) layers, 6.2 Å apart.", "This is the lowest state found from 24 collinear starts. The list's distances and energies, per Co, are from rougher runs with fewer k-points, on the structure relaxed from parallel spins. With the two compared states relaxed and with the full k-points, this state lies 9.7 meV per Co below parallel spins. The list leaves out further states, from +22 up.", "This order ends lower than in the list, after a relaxation that strains the crystal by up to 3.0%."]}}